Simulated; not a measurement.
{"formula": "Ag3CuS2", "space_group": "R-3m", "property": "refractive index and optical absorption", "method": {"name": "r²SCAN+rVV10 by independent particles, moved to HSE06's gap, without excitons, local fields, phonons or spin–orbit coupling", "program": "dft", "known_error": "In our tests on 54 crystals with direct gaps over 1.2 eV, it missed the refractive index measured below the gap by 3% on average, while Abbe numbers were about a quarter too high, and absorption near the edge was often only half the measured."}, "notes": ["The onsets share the error of HSE06's gap. In our tests on 80 compounds of Cu or Ag, HSE06 missed the measured gap by 0.35 eV on average, and was usually too narrow.", "The remaining notes are on the crystal's structure and ground state.", "r²SCAN+rVV10 puts Cu's and Ag's filled d levels too high, so such a compound's gap is typically 0.6 to 1.1 eV too narrow, and can close."], "caution": "The crystal's structure or ground state is in some doubt; see the notes after the results.", "structure": {"cell": {"a": 7.839, "c": 8.024}, "sites": [["Ag", "9d", 0.5, 0, 0.5], ["Cu", "3b", 0, 0, 0.5], ["S", "6c", 0, 0, 0.2387]], "relaxed_in": "r²SCAN+rVV10", "starting_structure": "a calculated one from the Alexandria database"}, "values": {"refractive_index_at_long_wavelengths": 2.38, "electronic_permittivity": 5.65, "refractive_index_at_589_nm": 2.54, "refractive_index_at_589_nm_by_polarisation": {"across c": 2.52, "along c": 2.58}, "birefringence_at_long_wavelengths": 0.027, "birefringence_at_589_nm": 0.057, "abbe_number": null, "onset_of_direct_absorption_at_1_per_μm_eV": 2.96, "onset_above_band_gap_eV": 0.44, "onset_of_direct_absorption_at_10_per_μm_eV": 3.4, "direct_absorption_at_589_nm_per_μm": 0, "efficiency_of_an_ideal_solar_cell_0.5_μm_thick_by_direct_absorption_percent": 4.5}, "ground_state": {"method": "r²SCAN+rVV10", "program": "dft", "energy_above_hull_meV_per_atom": 114, "magnetic_order": "none"}, "notes_on_the_results": {"notes": ["Every transition is moved up by 0.85 eV, which makes the least direct gap 2.52 eV, as in HSE06. That is also its band gap.", "The transition across r²SCAN+rVV10's least direct gap, at Γ, is forbidden or nearly so: its Kane energy 2|p|²/m is under 0.01 eV. The first transition at that point whose mean Kane energy is 1 eV or more lies 0.44 eV higher.", "Direct absorption that is under 1 per μm, but can still matter in a thick piece, begins at the least direct gap of 2.52 eV.", "The polarisations' onsets lie close together: their spread, from where one reaches 1 per μm to where all do, is 0.03 eV.", "Up to 10 eV, the mean ε₂, smoothed by 0.1 eV, has a peak of 9.6 at 4.6 eV.", "The mean index rises by 0.1549 from 656 to 486 nm, for an Abbe number of 10.0, which doesn't count, since the crystal absorbs at or near those wavelengths.", "Sunlight (AM1.5G) offers 5.9 mA/cm² above the band gap of 2.52 eV, of which a film 500 nm thick on a mirror, with no reflection at its front, absorbs 2.2. With only the radiative loss of a perfect absorber with that gap, a film's efficiency would be 4.5%.", "The remaining notes are on the crystal's structure and ground state.", "Another structure of this formula, one from the Materials Project in space group I4_1/a, lies 95 meV per atom below the crystal."]}, "run_times": {"this_property": ["HSE06 single point with band energies (6 atoms, 80 k-points, bands at 3 k-points): 15 s on 16 vCPUs (AMD EPYC).", "r²SCAN+rVV10 single point with independent-particle optics (6 atoms, 128 k-points, 71 bands, k·p interpolation between the k-points): 21 s on 4 vCPUs (AMD EPYC).", "r²SCAN+rVV10 single point with independent-particle optics (6 atoms, 128 k-points, 1 k-point for the optics, 11 empty bands): 15 s on 4 vCPUs (AMD EPYC).", "Together these used 6.4 vCPU-minutes."]}}